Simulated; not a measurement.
{"formula": "Al2Si4O10(O2)", "space_group": "P-1", "property": "Seebeck coefficient against doping and temperature", "of": {"carriers": "holes"}, "method": {"name": "Boltzmann equation at a constant relaxation time, on HSE06's bands with spin–orbit coupling, as our own script fitted them to its levels and r²SCAN's", "program": "The DFT code and BoltzTraP2 26.3.1", "known_error": "In our only tests with gaps over 1 eV in r²SCAN, on three oxides and TiCoSb, whose gaps reach 2.2 eV, it fell short of all 14 measured coefficients, typically by a third. Our checks add no k-points between the lines that a note describes, so a value can occasionally be off by several times what they show, above all where many bands cross near an edge, as in a supercell."}, "notes": ["Each mass is that of one parabolic band with as many holes and the same conductivity or Seebeck coefficient.", "While one sign of carrier conducts, the coefficient depends on how the relaxation time changes with energy, and not on its length. The second set of values has scattering in proportion to the density of states, which in doped crystals missed measurements by more, nearly always falling short, and sometimes had the wrong sign.", "The highest power factor is sought among the dopings of 10¹⁷ to 10²¹ per cm³ that give the coefficient the carriers' own sign, and leave the Fermi level within 0.5 eV of the gap.", "Doping only moves the Fermi level in the static crystal's bands, which is crude at 10²¹ per cm³. Phonon drag and polarons are left out, and whether the crystal can be so doped or so heated isn't calculated.", "The remaining notes are on the crystal's structure and ground state.", "The gap in r²SCAN+rVV10 is typically 20 to 30% too narrow, by our tests."], "caution": "Some of these results are doubtful; see the notes after them.", "values": {"net_doping_per_cm3": [1e+18, 1e+19, 1e+20, 1e+21], "seebeck_coefficient_microvolt_per_K": {"300 K": [779, 581, 382, 174], "600 K": [784, 585, 386, 178], "900 K": [785, 586, 387, 180]}, "seebeck_coefficient_with_scattering_by_density_of_states_microvolt_per_K": {"300 K": [774, 576, 376, 169], "600 K": [781, 582, 383, 176], "900 K": [786, 588, 388, 182]}, "seebeck_coefficient_by_axis_microvolt_per_K": {"best conducting": {"300 K": [780, 581, 382, 175], "600 K": [784, 585, 386, 179], "900 K": [785, 586, 387, 180]}, "second": {"300 K": [778, 580, 381, 174], "600 K": [783, 585, 385, 178], "900 K": [785, 586, 387, 180]}, "third": {"300 K": [null, null, null, null], "600 K": [null, null, null, null], "900 K": [null, null, null, null]}}, "conductivity_over_relaxation_time_1e18_per_ohm_m_s": {"300 K": [8.9e-05, 0.00089, 0.0088, 0.078], "600 K": [4.3e-05, 0.00043, 0.0042, 0.038], "900 K": [2.8e-05, 0.00028, 0.0028, 0.025]}, "conductivity_over_relaxation_time_by_axis_1e18_per_ohm_m_s": {"best conducting": {"300 K": [0.00018, 0.0018, 0.017, 0.15], "600 K": [8.5e-05, 0.00085, 0.0084, 0.075], "900 K": [5.6e-05, 0.00056, 0.0055, 0.05]}, "second": {"300 K": [8.8e-05, 0.00088, 0.0087, 0.077], "600 K": [4.2e-05, 0.00042, 0.0042, 0.037], "900 K": [2.8e-05, 0.00028, 0.0027, 0.025]}, "third": {"300 K": [null, null, null, null], "600 K": [null, null, null, null], "900 K": [null, null, null, null]}}, "fermi_level_below_the_valence_band_top_eV": {"300 K": [-0.22, -0.16, -0.1, -0.04], "600 K": [-0.46, -0.34, -0.22, -0.1], "900 K": [-0.69, -0.52, -0.34, -0.15]}, "conductivity_mass_in_electron_masses": {"300 K": [320, 320, 320, 360], "600 K": [660, 660, 660, 740], "900 K": [1000, 1000, 1000, 1100]}, "seebeck_mass_in_electron_masses": {"300 K": [9.1, 9.1, 9.0, 7.7], "600 K": [4.7, 4.7, 4.7, 4.0], "900 K": [3.2, 3.2, 3.1, 2.7]}, "highest_power_factor_over_relaxation_time_1e10_W_per_m_K2_s": {"300 K": 0.25, "600 K": 0.12, "900 K": 0.083}, "doping_at_that_power_factor_per_cm3": {"300 K": 7e+20, "600 K": 8e+20, "900 K": 8e+20}, "seebeck_coefficient_at_that_power_factor_microvolt_per_K": {"300 K": 207, "600 K": 204, "900 K": 206}, "gap_of_these_bands_eV": 5.7}, "structure": {"cell": {"a": 5.214, "b": 5.222, "c": 9.274, "alpha": 85.96, "beta": 79.53, "gamma": 60.08}, "sites": [["Al", "2i", 0.1857, 0.1854, -0.0002], ["Si", "2i", 0.2394, 0.5065, 0.7033], ["Si", "2i", 0.4151, 0.1499, 0.2978], ["O", "2i", 0.0569, 0.9217, 0.072], ["O", "2i", 0.0624, 0.2839, 0.3643], ["O", "2i", 0.1394, 0.4959, 0.8802], ["O", "2i", 0.3937, 0.174, 0.6367], ["O", "2i", 0.4724, 0.6288, 0.6655], ["O", "2i", 0.4591, 0.1028, 0.1205]], "relaxed_in": "r²SCAN+rVV10", "starting_structure": "a calculated one from the Alexandria database"}, "ground_state": {"method": "r²SCAN+rVV10", "program": "dft", "energy_above_hull_meV_per_atom": 82, "magnetic_order": "none"}, "notes_on_the_results": {"notes": ["The holes are so heavy that they may hop rather than move in bands, which the calculation assumes.", "The bands are r²SCAN's, corrected by a fit to HSE06's own levels at 46 k-points. Near the edges the fit misses a point that is left out of it by about 1 meV, on average.", "The bands have a gap of 5.70 eV, against a gap of 3.89 eV in r²SCAN with spin–orbit coupling.", "Within 0.3 eV of their top, the valence bands have maxima at the zone-boundary point k = (0.5, 0, 0) (one valley). Here k is in the reciprocal axes of the conventional cell. Valleys with a barrier of under 15 meV between them count as one. Where two bands cross, the interpolation can make the crossing look like a valley.", "The sums count the calculated bands' states within 1.2 eV of the band edges, with BoltzTraP2's limit on the Fermi function's argument (fd._FD_XMAX) set to 60. For the second set, our script finds the mean squared velocity at each energy in bins of 0.005 meV, on up to eight randomly shifted k-meshes.", "BoltzTraP2 interpolated the bands from 393 k-points that symmetry leaves distinct, and misses further points near the edges by about 1 meV. The crystal's lattice planes lie up to 9.1 Å apart, so each k-point near a band edge was put on a line of 16 across the zone, at right angles to those planes. As a check, the sums were repeated with lines of half as many, and with a Fourier series that is smoother from one line to the next, each time with other random shifts. That changes the given tables of Seebeck coefficients and conductivities by 3% or less, with a coefficient's size taken as at least 86 μV/K and at most 500. The values along an axis are null wherever it conducts under 2% as well as the best, since the fit's errors of a few meV can exceed the bands' own dispersion along it.", "The values without an axis are for grains of all orientations side by side. In so low a symmetry the axes are the conductivity's principal ones, which are found anew at each doping and temperature. It can conduct under 5% as well along the third as it does at best, so the coefficient there is of little use."]}, "run_times": {"this_property": ["r²SCAN single point, 2 runs (18 atoms): 10 s (60 k-points) and 23 s (196 k-points) on 4 vCPUs (Intel Xeon 6975P-C).", "r²SCAN single point with band energies, 2 runs (18 atoms, 60 k-points): 9 s (bands at 22 k-points) and 62 s (bands at 133 k-points) on 4 vCPUs (AMD EPYC).", "r²SCAN+SOC single point with band energies, 4 runs (18 atoms, 60 k-points): from 14 s (bands at 14 k-points) to 38 s (bands at 99 k-points) on 16 vCPUs (AMD EPYC), summing to 86 s.", "Gaussian-process model of a hybrid's correction to the bands, 3 runs: 1 to 2 s each on 4 vCPUs (AMD EPYC), summing to 4 s.", "HSE06+SOC single point with band energies, 2 runs (18 atoms, 24 k-points, light settings): 80 s (bands at 14 k-points) and 86 s (bands at 18 k-points) on 16 vCPUs (AMD EPYC).", "r²SCAN+SOC single point with band energies, 2 runs (18 atoms, 60 k-points, bands at 150 k-points): 39 to 61 s each on 16 vCPUs (Intel Xeon).", "BoltzTraP2, band interpolation and Boltzmann transport, 3 runs (18 atoms, 3 bands): from 12 s (197 irreducible k-points) to 15 s (393 irreducible k-points) on 4 vCPUs (AMD EPYC), summing to 41 s.", "BoltzTraP2, band interpolation and search for valleys (18 atoms, 3 bands, 99 irreducible k-points): 3 s on 4 vCPUs (AMD EPYC).", "Together these used 1.7 vCPU-hours."]}}